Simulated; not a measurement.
{"fragment": "Ta(HN(CH3)2)(N(CH3)2)4(NH2)", "formula": "TaC10H33N6", "face": "ε-TaN(10-11)", "about": "Part of a network of reactions for the thermal atomic layer deposition of TaN on itself. The slab was cut from the crystal at rev-vdW-DF2's lattice (a = 5.210, c = 2.913 Å), and is 9.2 Å thick, with its lowest 58% of atoms held and N outermost. In rev-vdW-DF2 it had the lowest surface energy of 12 endings with the film's own formula, of 4 low-index faces that aren't polar, each in its smallest cell. In rev-vdW-DF2's tests of this slab with Cl, CO and an adatom, a finer k-mesh than the energies' moved an energy of adsorption by up to 0.02 eV (0.7%), a wider cell (where the site was the same) by 0.006 eV (0.3%), and more held layers by 0.03 eV (1.1%), where the percentages are of those energies' mean size. Vibrations are taken on a rigid slab, so by the reduced mass the stretch of a bond to one of its N, other than H's, can be a quarter or more too low. The film is taken to be this form of the crystal, though it may grow in another, or be amorphous.", "method": "Plane-wave PAW DFT. rev-vdW-DF2 made the structures and vibrations, from starts that learned potentials proposed, and r²SCAN+rVV10, optB88-vdW and RPBE are single points on those structures. optB88-vdW is close kin to rev-vdW-DF2, so their agreement shows little, and RPBE has no dispersion, so it binds large fragments too weakly. A star marks what is adsorbed. Each fragment is alone in its cell on a clean face, where a film that grows is crowded and rough. Energies are electronic, with no zero-point energy unless they say so. The slab is Ta84N84, with its lowest 98 atoms held, in a cell of 1.96 nm² by 30 Å, with a dipole correction. Its k-mesh is 2×2 shifted for structures and 2×2 shifted for energies, which are extrapolated from a Gaussian smearing of 0.2 eV. Each energy had a search for lower electronic states. rev-vdW-DF2's also tested for a magnet, and the other methods have spin only where it found one. Free molecules and solids were relaxed in rev-vdW-DF2 too, in cells and meshes of their own, and each method has one cutoff for them and the slab. Atoms count as bonded within 1.22 times the sum of their covalent radii plus 0.1 Å, and hollows of different stacking aren't told apart. Wavenumbers are with the slab held still, so by the reduced mass the stretch of a bond to one of its atoms is too low, by up to about half where that atom is much the lighter.", "search": "The learned potential PET-MAD relaxed 112 starts, which were made by docking it at random sites. It then tried 96 changes to the lowest. Another learned potential relaxed 144 more starts. DFT relaxed 4 of the proposed structures.", "known_errors": ["Against 9 binding energies of H, O and small molecules on Ru, Rh and Ir, derived from measurements, the mean absolute error was 0.33 eV (29% of the mean size) in rev-vdW-DF2, 0.49 (43%) in r²SCAN+rVV10, 0.33 (29%) in optB88-vdW and 0.29 (25%) in RPBE. In rev-vdW-DF2, all of them were too strong. RPBE's error is mostly that of NH₃ and two alkanes, which it binds too weakly or not at all. In rev-vdW-DF2, 7 differences between them of over 0.2 eV (0.61 on average) were 25% off, and 100% had the right sign. So rev-vdW-DF2 missed our pass mark (0.2 eV and 25%, with differences under 50% off and 85% right in sign). Trends between faces are barely tested. No measured case had a halogen, a precursor or a large ligand, or was on Mo or a compound.", "In all 26 whole reactions that were checked against tabulated enthalpies (of metal halides, carbonyls and RuO₄), all four methods put the way from the gaseous precursor to the film too far uphill, by a mean 1.6 to 1.9 eV a molecule (47% to 57% of the mean size). Their spread doesn't show this error, and how it's shared among the steps is unknown.", "A random 75 early fragments were searched again, about three times as hard and from another seed. In rev-vdW-DF2 that found a state over 0.1 eV lower (3% of a mean formation energy) in 6 of them, by at most 0.8 eV. The larger ones among them had had about 50 to 65 starts on PET-MAD, where later ones have 112."], "first_starts_that_became_something_else_on_PET-MAD": {"Ta(N(CH3)2)3(NH2)* + HN(CH3)2* + N(CH3)2*": 20, "Ta(HN(CH3)2)(N(CH3)2)3(NH2)* + N(CH3)2*": 19, "Ta(N(CH3)2)4(NH2)* + HN(CH3)2*": 12, "Ta(HN(CH3)2)(N(CH3)2)4* + NH2*": 4, "others": 5}, "formation_energy_eV": {"reaction": "Ta(solid) + 10 CH4(g) + 6 NH3(g) → Ta(HN(CH3)2)(N(CH3)2)4(NH2)* + 12.5 H2(g)", "rev-vdW-DF2": 5.4, "r²SCAN+rVV10": 6.06, "optB88-vdW": 4.6, "RPBE": 10.63, "range": "6.03 eV, 90% of their mean size (1.46 eV without RPBE)", "signs": "agree"}, "in_rev-vdW-DF2": {"bonded": "N to 1 Ta", "bonds_to_the_slab_Å": {"N48–Ta(s)": [2.18]}, "own_bonds_Å": {"Ta1–N6": 2.42, "C2–N6": 1.48, "N6–C8": 1.48, "Ta1–N16": 2.01, "C12–N16": 1.46, "N16–C17": 1.46, "Ta1–N25": 2.07, "C21–N25": 1.46, "N25–C26": 1.46, "Ta1–N34": 2.02, "C30–N34": 1.46, "N34–C35": 1.46, "Ta1–N43": 2.05, "C39–N43": 1.46, "N43–C44": 1.45, "Ta1–N48": 2.35}, "bader_charge_e": 0.05, "bader_charges_e": {"Ta1": 2.55, "C2": 0.29, "N6": -1.03, "C8": 0.31, "C12": 0.32, "N16": -1.13, "C17": 0.34, "C21": 0.33, "N25": -1.11, "C26": 0.32, "C30": 0.34, "N34": -1.13, "C35": 0.34, "C39": 0.32, "N43": -1.13, "C44": 0.33, "N48": -1.3}, "work_function_eV": {"clean": 4.27, "with_it": 3.28}, "d_band_centre_of_the_bonded_atoms_when_clean_eV": 0.78, "largest_move_of_a_slab_atom_Å": 0.1, "wavenumbers_cm-1": "19 28 40 56 58 62 67 90 99 112 116 123 135 145 151 159 160 169 173 194 202 218 219 223 228 237 242 245 251 259 264 272 275 281 297 302 310 316 324 337 352 370 375 389 397 406 447 490 515 524 530 538 797 886 891 927 939 943 964 1001 1027 1027 1030 1032 1036 1044 1053 1054 1064 1066 1096 1107 1110 1113 1116 1118 1120 1126 1126 1193 1214 1223 1224 1228 1272 1365 1377 1379 1382 1384 1401 1402 1405 1407 1411 1414 1416 1417 1419 1426 1428 1429 1432 1436 1438 1439 1440 1442 1448 1451 1454 1457 1459 1461 1462 1465 1466 2754 2814 2860 2863 2868 2868 2870 2873 2874 2878 2892 2895 2900 2904 2909 2910 2916 2919 2992 3004 3008 3012 3015 3024 3032 3033 3045 3054 3057 3064 3165 3258 3342", "poses_and_their_eV_above_it_on_the_structures_mesh": [["N to 1 Ta", 0.0], ["N to 1 Ta", 0.03]], "structure_Å": "Ta1 0.00 0.00 3.82; C2 2.70 1.59 2.56; H3 3.31 1.49 3.46; H4 3.09 2.43 1.96; H5 2.77 0.67 1.96; N6 1.29 1.85 2.94; H7 0.81 2.02 2.04; C8 1.23 3.13 3.67; H9 1.68 3.94 3.07; H10 1.80 3.04 4.61; H11 0.19 3.39 3.90; C12 -2.56 -1.62 3.25; H13 -3.38 -1.84 3.96; H14 -2.56 -2.42 2.49; H15 -2.79 -0.68 2.74; N16 -1.28 -1.55 3.94; C17 -1.05 -2.79 4.67; H18 -1.80 -2.90 5.48; H19 -0.05 -2.80 5.13; H20 -1.14 -3.67 4.01; C21 2.94 -1.10 4.22; H22 2.98 -0.20 4.85; H23 3.23 -1.97 4.84; H24 3.70 -1.01 3.42; N25 1.61 -1.29 3.67; C26 1.61 -2.51 2.87; H27 2.30 -2.41 1.99; H28 1.98 -3.37 3.46; H29 0.61 -2.76 2.49; C30 1.03 -0.55 6.70; H31 1.94 -0.15 7.17; H32 1.28 -1.49 6.20; H33 0.31 -0.76 7.51; N34 0.46 0.41 5.75; C35 0.15 1.64 6.47; H36 -0.36 2.36 5.82; H37 -0.51 1.43 7.34; H38 1.07 2.11 6.87; C39 -2.60 1.25 4.75; H40 -2.37 0.48 5.50; H41 -3.58 1.01 4.29; H42 -2.73 2.22 5.27; N43 -1.55 1.34 3.74; C44 -1.93 2.31 2.73; H45 -2.86 1.99 2.20; H46 -2.14 3.30 3.18; H47 -1.16 2.44 1.96; N48 -0.18 -0.21 1.48; H49 0.61 -0.87 1.41; H50 -1.02 -0.79 1.41; Ta(s) -0.01 0.75 -0.47"}, "run_times": ["a search for a fragment's poses with the learned potential PET-MAD (218 atoms): 2,910 s on 16 vCPUs (AMD EPYC).", "relaxations with a learned potential, and not DFT (218 atoms): 56 s on one shared H100.", "rev-vdW-DF2 relaxation of a slab, 5 runs (168 to 218 atoms): 202 to 9,907 s each on 16 vCPUs (AMD EPYC, Intel Xeon).", "a run of the DFT code that needed more memory, 2 runs (168 to 218 atoms): 372 to 415 s each on 16 vCPUs (AMD EPYC, Intel Xeon).", "rev-vdW-DF2 single point on a slab, with a search for lower electronic states, 2 runs (168 to 218 atoms): 668 to 797 s each on 32 vCPUs (AMD EPYC, Intel Xeon).", "r²SCAN+rVV10 single point on a slab, with a search for lower electronic states, 2 runs (168 to 218 atoms): 951 to 2,656 s each on 16 vCPUs (Intel Xeon).", "optB88-vdW single point on a slab, with a search for lower electronic states, 2 runs (168 to 218 atoms): 178 to 224 s each on 16 vCPUs (AMD EPYC).", "RPBE single point on a slab, with a search for lower electronic states, 2 runs (168 to 218 atoms): 256 to 332 s each on 16 vCPUs (AMD EPYC, Intel Xeon).", "rev-vdW-DF2 single point on a slab, with a search for lower electronic states (168 atoms): 150 s on 16 vCPUs (AMD EPYC).", "rev-vdW-DF2 force constants of an adsorbate by finite differences in the DFT code, 9 runs (218 atoms): 2,881 to 14,665 s each on 16 vCPUs (AMD EPYC, Intel Xeon)."]}